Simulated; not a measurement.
{"formula": "LaPt2Sb2", "space_group": "P2_1/m", "property": "electric field gradients and quadrupole couplings", "method": {"name": "r²SCAN", "program": "dft", "known_error": "These runs use's own PAW data, which differ from the ground state's."}, "notes": ["The gradients are for atoms at rest. Vzz is the tensor's principal value of largest size. A coupling is the size of eQVzz/h, for the isotope's tabulated quadrupole moment Q (Stone, IAEA, INDC(NDS)-0833, 2021). A site's number counts its element's sites in the structure's order.", "Spin–orbit coupling is left out, which can move the gradients at and beside Pt and Sb. In our tests it moved some heavy elements' by next to nothing, and Bi's in Bi₂Se₃ by over half."], "caution": "Some of these results are doubtful; see the notes after them.", "structure": {"cell": {"a": 4.781, "b": 4.685, "c": 10.278, "beta": 91.2}, "sites": [["La", "2e", 0.2355, 0.25, 0.2397], ["Pt", "2e", 0.2517, 0.25, 0.6218], ["Pt", "2e", 0.814, 0.25, 0.0066], ["Sb", "2e", 0.3038, 0.25, 0.8764], ["Sb", "2e", 0.7485, 0.25, 0.5024]], "relaxed_in": "r²SCAN", "starting_structure": "a guess, made by putting other elements into another crystal's structure, and relaxing or resizing it with learned potentials"}, "values": {"sites": {"La": {"Vzz_1e21_V_per_m2": -4.07, "asymmetry": 0.79, "isotope": "139La", "quadrupole_coupling_size_MHz": 20.3, "highest_NQR_line_MHz": 4.06}, "Pt1": {"Vzz_1e21_V_per_m2": -5.64, "asymmetry": 0.27, "Vzz_axis": "along c (towards a neighbouring Sb)"}, "Pt2": {"Vzz_1e21_V_per_m2": 5.25, "asymmetry": 0.1, "Vzz_axis": "at 73° to its shortest bond (to Sb)"}, "Sb1": {"Vzz_1e21_V_per_m2": 1.44, "asymmetry": 0.82, "isotope": "121Sb", "quadrupole_coupling_size_MHz": 19.0, "highest_NQR_line_MHz": 5.17}, "Sb2": {"Vzz_1e21_V_per_m2": -13.7, "asymmetry": 0.34, "isotope": "121Sb", "quadrupole_coupling_size_MHz": 180, "highest_NQR_line_MHz": 52.9}}}, "ground_state": {"method": "r²SCAN", "program": "dft", "energy_above_hull_meV_per_atom": 8, "magnetic_order": "none"}, "notes_on_the_results": {"notes": ["By Löwdin's projections in the DFT code, Pt1's d orbitals hold 9.07 electrons, and dxy + dx²−y² − (dxz + dyz)/2 − dz² is −0.02, with z along the axis of Vzz; Pt2's d orbitals hold 9.10 electrons, and dxy + dx²−y² − (dxz + dyz)/2 − dz² is +0.01, with z along the axis of Vzz. These counts move charge from anions to cations, so they compare only between sites with like neighbours, and to about 0.03 electron. A positive imbalance makes Vzz more positive, but uneven p orbitals, which aren't counted, often outweigh it.", "The gradient at Pt1 and Pt2 is what is left of large parts that cancel.", "At La, Sb1 and Sb2, a coarser mesh of k-points may change the gradient by up to a quarter, or by 0.04 × 10²¹ V/m² where it is small.", "We haven't compared a gradient at Pt1 and Pt2 with measurement, so the known error doesn't cover it.", "Where the asymmetry is near 1, Vzz's sign and axis say little.", "The remaining notes are on the crystal's structure and ground state.", "Learned potentials relaxed some other structures of this formula and put them higher, and DFT didn't calculate them, so one may still be lower."]}, "run_times": {"this_property": ["r²SCAN single point with electric field gradients (10 atoms, 1,716 k-points): 3.0 min on 16 vCPUs (Intel Xeon).", "r²SCAN single point with electric field gradients on a coarser k-mesh as a check (10 atoms, 800 k-points): 74 s on 4 vCPUs (Intel Xeon).", "r²SCAN single point (10 atoms, 384 k-points): 19 s on 16 vCPUs (AMD EPYC).", "Together these used 59 vCPU-minutes."]}}